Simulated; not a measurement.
{"material": "amorphous SiO₂/largely crystalline HfO₂ with an oxide layer of 50% Ca and 50% Nb, at 3.6×10¹⁴ cations/cm²", "family": "thinner and thicker dipole layers between amorphous silica and largely crystalline hafnia", "design": {"dopant": "Ca", "codopant": "Nb", "share": 50, "cations": 4}, "added_cations_1e14_per_cm2": {"Ca": 1.81, "Nb": 1.81}, "method": "Learned potentials made this structure. NEP89 quenched the two films, and PET-MAD relaxed them, and then, with every mass set to 25 u, melted the middle of the stack at 5000 K, held it at 3200 K for 4.5 ps, cooled it to 1400 K in 9 ps and then to 100 K, and relaxed it. r²SCAN at 500 eV (PAW, Γ point, dipole correction) then relaxed it for up to 12 steps, towards 0.12 eV/Å. Atoms tagged 0 stayed where the potentials put them, and those tagged 2 moved as one body. The undoped stacks' and crystalline oxides' values were calculated beforehand in the DFT code, with the same PAW files. A threshold shift is the vacuum step of a blank, which is the same stack with a layer of HfO₂, less this stack's. The blank's layer has as many cations as this one. What HSE06 adds to the blank is taken from a blank with eight. No cell was tested for whether bonds still join the silica to the hafnia.", "check_against_measurements": "At this dose the method failed its check. With La, Al and Y, mean shifts from the blank were 0.165 V off, where predicting no shift gives 0.166, though the three came out in the measured order. From the stack with no layer, which wasn't the check's zero, they were 0.05 V off. The measured values were interpolated or scaled from other doses, and the other elements and quantities are unchecked at this one. No measured shift was compared for Ca. No measured shift was compared for Nb.", "limits": "There is no silicon channel, gate metal or fixed charge, and the layer was put at the interface by hand. The potentials have no explicit long-range electrostatics. PET-MAD's energies favour large dipoles more than r²SCAN's do, so it probably exaggerates differences between layers. The slab's free faces can set its gap. The melt's height is fixed by an assumed volume for each oxide, which the added thickness mostly repeats.", "note": "This is one small glass. Its step scatters from glass to glass by 0.6 to 1.2 V, depending on the layer, so only the mean of many is a prediction. A state's shares are as the DFT code divides it among the atoms, and another division would give other shares.", "zero_of_the_shifts": "The blank only adds HfO₂ to HfO₂, which should shift nothing, yet its vacuum step lies 0.21 ± 0.05 V from that of the stack with no layer, for an unknown cause. So the zero of these shifts is unsure by about that much, and those from the blank were mostly more negative than the measured ones.", "threshold_shift_of_all_cells_V": {"mean": -0.224, "standard_error": 0.067, "cells": 128, "mean_from_the_stack_with_no_layer": -0.011}, "r2SCAN": {"vacuum_step_hafnia_less_silica_eV": -1.307, "slab_gap_eV": 3.245, "highest_filled_state_shares": {"Si": 0.0, "O": 0.95, "Hf": 0.05, "Nb": 0.0, "Ca": 0.0}, "lowest_empty_state_shares": {"Si": 0.02, "O": 0.32, "Hf": 0.03, "Nb": 0.64, "Ca": 0.0}, "threshold_shift_V": 0.047, "largest_force_left_eV_per_angstrom": 0.088, "dopants": {"Ca": {"effective_coordination_number": 4.44, "oxygen_bond_angstrom": 2.324, "share_of_its_oxygens_on_Si": 0.22, "share_of_its_oxygens_on_Hf": 0.67}, "Nb": {"effective_coordination_number": 4.14, "oxygen_bond_angstrom": 1.887, "share_of_its_oxygens_on_Si": 0.22, "share_of_its_oxygens_on_Hf": 0.67}}, "Si_O_Si_bridges": 45, "oxygens_on_one_Si": 6, "O_O_bonds": 0}, "structure_from_the_learned_potentials": {"cell_angstrom": [10.5, 10.5, 28.0], "elements": "Si O Si O O O O O O Si O O O O Si Si O Si O Si O O O O Si O Si Si O O Si O O Si Si Si O O O Si O Si O O O Si Si Si Si O O O O O O O O O O O Si Si O O Si O O Si O O O O O O O Hf Hf O O Hf O O O Hf O O Hf O Hf O O Hf O Hf O O Hf Hf O O Hf O O Hf O O O O Hf Hf Hf O O O O O Hf O Hf O O O O O O O O Hf Hf O O O Hf Hf Hf O O O O O O Hf Hf O Nb O Ca Nb O O O O O Ca O", "tags": "00010100001101010001111001111001111101100101001000011001000111011110001111212111112121212121211111221211212122221112212222211211122122121222122211111111111", "positions_angstrom": [[9.522, 5.212, 6.503], [1.116, 10.161, 7.713], [8.882, 2.516, 6.496], [2.162, 9.528, 11.78], [2.77, 6.05, 5.67], [8.212, 3.157, 12.396], [8.828, 3.955, 5.719], [6.67, 3.954, 9.069], [2.35, 8.626, 5.788], [1.227, 9.735, 6.124], [0.25, 7.852, 12.51], [9.509, 5.414, 12.588], [7.623, 1.512, 6.229], [4.628, 8.182, 10.267], [9.323, 7.994, 6.442], [3.375, 4.407, 9.242], [2.025, 3.406, 5.408], [4.542, 7.228, 8.953], [2.175, 1.933, 7.459], [3.008, 0.254, 11.108], [8.395, 1.049, 10.783], [0.773, 1.784, 9.647], [2.476, 1.714, 11.613], [5.944, 7.46, 8.135], [6.15, 8.318, 6.755], [4.57, 0.001, 11.437], [9.331, 6.985, 12.174], [10.126, 7.95, 9.558], [2.851, 0.246, 9.494], [8.635, 5.38, 7.87], [1.447, 2.0, 6.001], [6.905, 9.463, 10.515], [6.151, 2.265, 10.997], [2.955, 6.639, 13.95], [9.412, 4.031, 11.764], [1.436, 2.718, 10.834], [1.71, 0.561, 5.281], [4.254, 3.086, 9.478], [5.609, 8.59, 12.798], [3.375, 7.465, 6.239], [9.518, 6.581, 5.66], [7.448, 1.83, 11.86], [7.717, 8.217, 6.335], [4.227, 5.751, 9.578], [3.365, 7.484, 7.864], [2.111, 4.739, 6.384], [1.64, 7.994, 11.649], [8.258, 4.146, 8.846], [6.875, 0.624, 7.395], [3.033, 4.495, 7.68], [9.944, 7.774, 7.949], [6.983, 1.004, 13.152], [0.319, 3.254, 11.847], [5.924, 9.937, 6.847], [8.842, 2.826, 8.094], [9.615, 9.434, 10.002], [4.935, 7.755, 5.783], [0.576, 4.932, 6.882], [10.242, 9.147, 5.754], [1.178, 7.743, 10.088], [8.214, 10.223, 9.874], [5.785, 2.676, 9.494], [5.98, 1.523, 8.387], [9.223, 6.992, 10.524], [5.484, 9.162, 11.253], [9.05, 4.289, 10.22], [8.293, 7.753, 13.065], [1.67, 0.915, 8.611], [10.326, 1.927, 6.124], [8.086, 10.448, 8.24], [2.097, 4.077, 10.192], [2.679, 6.936, 12.342], [4.914, 1.096, 19.042], [8.566, 2.632, 15.333], [1.412, 4.71, 22.715], [1.465, 10.434, 17.367], [8.417, 6.155, 21.185], [5.123, 0.016, 15.207], [0.928, 0.061, 15.466], [10.03, 7.18, 18.374], [3.245, 1.048, 17.085], [1.437, 1.17, 19.033], [6.66, 2.319, 20.709], [10.142, 2.546, 18.653], [1.405, 2.267, 22.652], [3.179, 8.25, 14.486], [3.161, 3.562, 22.291], [10.32, 5.812, 16.929], [6.662, 3.569, 22.295], [0.672, 3.281, 15.312], [4.915, 9.961, 22.711], [3.217, 2.605, 18.315], [10.159, 7.562, 20.694], [3.174, 7.265, 18.524], [8.388, 1.019, 19.092], [6.49, 5.789, 16.867], [8.464, 10.101, 17.493], [4.943, 10.301, 17.396], [6.665, 10.289, 20.898], [8.418, 9.967, 22.709], [6.678, 2.487, 18.634], [3.165, 5.033, 20.9], [8.36, 10.486, 15.547], [6.747, 7.271, 18.235], [10.162, 10.288, 20.888], [1.302, 3.621, 18.204], [3.16, 2.312, 20.704], [6.601, 1.16, 17.084], [4.915, 0.904, 21.189], [10.165, 8.816, 22.278], [1.413, 0.901, 21.177], [10.154, 2.316, 20.698], [4.374, 5.967, 14.422], [3.223, 3.619, 16.477], [8.351, 6.317, 19.093], [8.413, 2.274, 22.661], [4.915, 6.152, 21.188], [8.4, 3.498, 18.183], [3.166, 8.814, 22.282], [6.675, 7.567, 20.703], [3.168, 7.561, 20.699], [3.167, 10.285, 20.891], [4.909, 4.713, 22.72], [5.413, 8.193, 16.31], [3.153, 9.129, 17.81], [1.414, 7.519, 22.647], [4.958, 6.598, 19.056], [1.528, 4.824, 16.329], [6.886, 1.622, 15.056], [8.425, 7.523, 22.66], [6.664, 5.04, 20.906], [6.548, 9.354, 18.262], [8.413, 0.908, 21.183], [1.414, 6.147, 21.181], [4.848, 4.829, 16.142], [4.908, 2.27, 22.665], [1.393, 6.55, 19.061], [4.92, 7.52, 22.658], [8.414, 4.718, 22.716], [10.164, 5.034, 20.895], [3.164, 6.076, 16.968], [6.67, 8.817, 22.287], [10.16, 3.563, 22.287], [1.416, 9.961, 22.702], [10.268, 1.656, 15.09], [1.726, 5.894, 14.63], [8.373, 4.728, 16.163], [4.962, 8.742, 14.608], [10.102, 1.182, 17.205], [8.447, 8.055, 17.269], [0.025, 9.155, 18.028], [5.984, 3.39, 15.346], [10.017, 1.076, 13.433], [9.502, 9.418, 13.835], [5.068, 3.61, 18.228]]}, "structure_after_r2SCAN": {"cell_angstrom": [10.5, 10.5, 28.0], "elements": "Si O Si O O O O O O Si O O O O Si Si O Si O Si O O O O Si O Si Si O O Si O O Si Si Si O O O Si O Si O O O Si Si Si Si O O O O O O O O O O O Si Si O O Si O O Si O O O O O O O Hf Hf O O Hf O O O Hf O O Hf O Hf O O Hf O Hf O O Hf Hf O O Hf O O Hf O O O O Hf Hf Hf O O O O O Hf O Hf O O O O O O O O Hf Hf O O O Hf Hf Hf O O O O O O Hf Hf O Nb O Ca Nb O O O O O Ca O", "tags": "00010100001101010001111001111001111101100101001000011001000111011110001111212111112121212121211111221211212122221112212222211211122122121222122211111111111", "positions_angstrom": [[9.522, 5.212, 6.503], [1.116, 10.161, 7.713], [8.882, 2.516, 6.496], [2.14, 9.558, 11.743], [2.77, 6.05, 5.67], [8.179, 3.172, 12.34], [8.828, 3.955, 5.719], [6.67, 3.954, 9.069], [2.35, 8.626, 5.788], [1.227, 9.735, 6.124], [0.315, 7.807, 12.463], [9.489, 5.405, 12.591], [7.623, 1.512, 6.229], [4.617, 8.226, 10.225], [9.323, 7.994, 6.442], [3.365, 4.42, 9.242], [2.025, 3.406, 5.408], [4.542, 7.228, 8.953], [2.175, 1.933, 7.459], [3.01, 0.278, 11.099], [8.391, 1.115, 10.685], [0.775, 1.786, 9.647], [2.481, 1.736, 11.61], [5.944, 7.46, 8.135], [6.15, 8.318, 6.755], [4.564, 0.002, 11.451], [9.373, 6.977, 12.159], [10.127, 7.966, 9.546], [2.87, 0.269, 9.484], [8.635, 5.38, 7.87], [1.447, 2.0, 6.001], [6.91, 9.498, 10.487], [6.108, 2.277, 10.973], [2.992, 6.664, 13.768], [9.405, 4.034, 11.743], [1.431, 2.729, 10.829], [1.71, 0.561, 5.281], [4.235, 3.092, 9.449], [5.659, 8.544, 12.71], [3.375, 7.465, 6.239], [9.518, 6.581, 5.66], [7.435, 1.842, 11.778], [7.717, 8.217, 6.335], [4.227, 5.757, 9.586], [3.365, 7.484, 7.864], [2.111, 4.739, 6.384], [1.668, 8.015, 11.562], [8.258, 4.146, 8.846], [6.875, 0.624, 7.395], [3.033, 4.495, 7.68], [9.944, 7.774, 7.949], [6.962, 0.966, 13.024], [0.312, 3.26, 11.845], [5.924, 9.937, 6.847], [8.842, 2.826, 8.094], [9.616, 9.442, 10.013], [4.935, 7.755, 5.783], [0.576, 4.932, 6.882], [10.242, 9.147, 5.754], [1.192, 7.777, 10.016], [8.228, 10.243, 9.858], [5.764, 2.688, 9.47], [5.98, 1.523, 8.387], [9.251, 6.988, 10.514], [5.492, 9.183, 11.209], [9.072, 4.31, 10.202], [8.365, 7.763, 13.063], [1.67, 0.915, 8.611], [10.326, 1.927, 6.124], [8.086, 10.448, 8.24], [2.087, 4.091, 10.192], [2.757, 6.963, 12.162], [4.857, 1.217, 18.8], [8.538, 2.686, 15.122], [1.353, 4.846, 22.459], [1.426, 10.502, 17.157], [8.358, 6.291, 20.929], [5.087, 0.03, 15.038], [0.853, 0.053, 15.261], [9.974, 7.254, 18.11], [3.189, 1.122, 16.854], [1.386, 1.273, 18.79], [6.601, 2.455, 20.453], [10.084, 2.652, 18.398], [1.346, 2.402, 22.397], [3.16, 8.267, 14.338], [3.102, 3.698, 22.036], [10.278, 5.897, 16.652], [6.603, 3.705, 22.04], [0.658, 3.299, 15.089], [4.856, 10.096, 22.456], [3.156, 2.684, 18.085], [10.1, 7.698, 20.438], [3.123, 7.338, 18.27], [8.345, 1.148, 18.845], [6.474, 5.843, 16.646], [8.429, 10.182, 17.294], [4.895, 10.391, 17.201], [6.606, 10.425, 20.643], [8.359, 10.103, 22.454], [6.638, 2.615, 18.384], [3.106, 5.169, 20.644], [8.338, 10.565, 15.368], [6.69, 7.37, 17.974], [10.103, 10.424, 20.632], [1.25, 3.72, 17.978], [3.101, 2.448, 20.448], [6.547, 1.252, 16.873], [4.856, 1.039, 20.934], [10.106, 8.952, 22.022], [1.354, 1.036, 20.921], [10.095, 2.452, 20.442], [4.411, 6.025, 14.245], [3.18, 3.669, 16.253], [8.3, 6.424, 18.839], [8.354, 2.41, 22.405], [4.856, 6.287, 20.932], [8.354, 3.6, 17.908], [3.107, 8.95, 22.026], [6.616, 7.703, 20.447], [3.11, 7.696, 20.443], [3.108, 10.421, 20.635], [4.85, 4.848, 22.464], [5.384, 8.216, 16.185], [3.105, 9.208, 17.584], [1.356, 7.655, 22.392], [4.908, 6.698, 18.809], [1.489, 4.871, 16.092], [6.859, 1.681, 14.876], [8.366, 7.659, 22.404], [6.605, 5.176, 20.65], [6.525, 9.464, 18.047], [8.354, 1.043, 20.927], [1.355, 6.282, 20.925], [4.83, 4.872, 15.967], [4.849, 2.405, 22.41], [1.335, 6.65, 18.807], [4.861, 7.656, 22.402], [8.355, 4.853, 22.461], [10.105, 5.169, 20.64], [3.112, 6.126, 16.737], [6.611, 8.953, 22.032], [10.101, 3.699, 22.032], [1.357, 10.096, 22.447], [10.218, 1.693, 14.876], [1.745, 5.898, 14.386], [8.324, 4.835, 15.841], [4.947, 8.747, 14.473], [10.079, 1.264, 16.973], [8.401, 8.143, 17.003], [-0.026, 9.235, 17.798], [5.968, 3.456, 15.145], [9.962, 1.041, 13.248], [9.657, 9.365, 13.853], [5.014, 3.719, 17.993]]}, "run_times": ["melt and quench of 2 cells with the learned potential PET-MAD, 64 runs (155 atoms): 2,238 to 5,243 s each on 4 vCPUs (AMD EPYC, Intel Xeon).", "r²SCAN relaxation, 128 runs (155 atoms): 98 to 640 s each on 16 vCPUs (AMD EPYC, Intel Xeon).", "HSE06 single point, 4 runs (155 atoms): 400 to 647 s each on 16 vCPUs (AMD EPYC)."]}